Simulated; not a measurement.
{"layers_of": "Br", "formula": "Br", "series": "Only the coverage changes.", "face": "Mo₃Si(110)", "about": "Part of a network of reactions for the thermal atomic layer deposition of Mo3Si on itself. The slab was cut from the crystal at rev-vdW-DF2's lattice (a = 4.891 Å), and is 6.7 Å thick, with its lowest 44% of atoms held and Si outermost. In rev-vdW-DF2 it had the lowest surface energy of 15 endings of 5 low-index faces that aren't polar, each in its smallest cell, at chemical potentials midway between those of the film's equilibria with its two neighbouring solids. In rev-vdW-DF2's tests of this slab with Cl, CO and an adatom, a finer k-mesh than the energies' moved an energy of adsorption by up to 0.008 eV (0.5%), a wider cell (where the site was the same) by 0.005 eV (0.3%), and more held layers by 0.05 eV (3.1%), where the percentages are of those energies' mean size.", "method": "Plane-wave PAW DFT in our DFT code. rev-vdW-DF2 made the structures and vibrations, from starts that learned potentials proposed, and r²SCAN+rVV10, optB88-vdW and RPBE are single points on those structures. optB88-vdW is close kin to rev-vdW-DF2, so their agreement shows little. RPBE has no dispersion, so it binds large fragments too weakly, to the slab and to each other. A star marks what is adsorbed. Energies are electronic, with no zero-point energy unless they say so. PET-MAD ran with D3 dispersion. The slab is Mo48Si24, with its lowest 32 atoms held, in a cell of 1.35 nm² by 22.5 Å, with a dipole correction. Its k-mesh is 2×2 shifted for structures and 3×3 shifted for energies, which are extrapolated from a Gaussian smearing of 0.2 eV. Each energy had a search for lower electronic states. rev-vdW-DF2's also tested for a magnet, and the other methods have spin only where it found one. Each layer is the lowest that was found with every copy whole and touching the slab, and with no atom of the slab over about 1.8 Å from its site. It has to repeat with the cell, so an order that doesn't fit is missed. Copies may not come within bonding distance, of about 1.25 single bonds, except by metal, Si or B atoms, or as bare P. Nothing here tests a layer against breaking up, or against a compound of the film.", "known_errors": ["Against 9 binding energies of H, O and small molecules on Ru, Rh and Ir, derived from measurements, the mean absolute error was 0.33 eV (29% of the mean size) in rev-vdW-DF2, 0.49 (43%) in r²SCAN+rVV10, 0.33 (29%) in optB88-vdW and 0.29 (25%) in RPBE. In rev-vdW-DF2, all of them were too strong. RPBE's error is mostly that of NH₃ and two alkanes, which it binds too weakly or not at all. In rev-vdW-DF2, 7 differences between them of over 0.2 eV (0.61 on average) were 25% off, and 100% had the right sign. So rev-vdW-DF2 missed our pass mark (0.2 eV and 25%, with differences under 50% off and 85% right in sign). Trends between faces are barely tested. No measured case had a halogen, a precursor or a large ligand, or was on Mo or a compound.", "Against the 7 densest layers seen in vacuum on Ru and Rh, the mean absolute error was 0.10 of a layer (17% of the mean size) in rev-vdW-DF2, 0.14 (23%) in r²SCAN+rVV10, 0.10 (17%) in optB88-vdW and 0.08 (14%) in RPBE. Ours end where one more molecule binds by under 30 kT, partly at assumed temperatures, and Cl's and Br's were 56% and 31% too dense in rev-vdW-DF2, though slow sticking may limit the measured ones. Against 2 measured falls of binding with coverage on Ru, the mean absolute error was 0.18 eV (41% of the mean size) in rev-vdW-DF2, 0.15 (34%) in r²SCAN+rVV10, 0.18 (40%) in optB88-vdW and 0.07 (16%) in RPBE. So rev-vdW-DF2 met our pass mark (20% in the layers, and 0.2 eV and 50% in the falls). No measured case was of a large ligand, or on Mo or a compound.", "For 42 random fragments and faces, a search twice as long from another seed differed by 0.010 eV a copy on average over 216 counts (4% of their mean change with coverage), and 0.24 at worst, where no atom of the slab had moved by over 0.8 Å. Where one had, it was 0.037 eV a copy on average over 69 counts (11% of their mean change with coverage), and 0.23 at worst.", "In 54 random cases with no spin in the narrower cells, VASP's r²SCAN+rVV10 gave the changes in a copy's mean energy with coverage within 0.011 eV of this program's on average (2.4% of their mean size), and 0.05 eV at worst."], "search": "At each count the learned potential PET-MAD began 64 to 80 relaxations, of ordered and random arrangements and of changes to the lowest. Another learned potential also ranked the lowest, with short anneals. DFT relaxed up to 4 of each count, and a lower one may exist.", "reaction": "½ Br2(g) → Br*", "how_to_read": "A further copy's energy is the mean for those added since the row before. Structures have z from the clean slab's highest atom. Only the last listed copy vibrates, with everything else still, and it needn't be a typical one.", "clean_face_in_rev-vdW-DF2": {"sides_Å": [[11.98, 0.0], [-3.99, 11.3]], "repeats_of_its_smallest_cell": 4, "work_function_eV": 4.7, "highest_atoms_Å": "Mo 9.42 0.62 -2.37; Mo 5.43 3.44 -2.37; Mo -2.56 9.09 -2.37; Mo 1.44 6.27 -2.37; Mo 6.55 0.79 -2.37; Mo 2.56 3.61 -2.37; Mo 6.55 9.26 -2.37; Mo -1.44 6.44 -2.37; Mo 3.99 7.77 -1.53; Mo 0.00 10.59 -1.53; Mo 7.99 4.94 -1.53; Mo 0.00 2.12 -1.53; Mo 2.00 9.18 -1.52; Mo 2.00 0.71 -1.53; Mo 5.99 6.35 -1.53; Mo 9.98 3.53 -1.53; Mo 4.45 10.52 -0.58; Mo 4.45 2.05 -0.58; Mo 8.44 7.70 -0.58; Mo 0.45 4.88 -0.58; Mo 7.53 2.18 -0.58; Mo 3.54 5.01 -0.58; Mo 7.53 10.66 -0.58; Mo -0.45 7.83 -0.58; Si 6.04 0.06 0.00; Si 2.04 2.89 0.00; Si 6.04 8.54 0.00; Si -1.95 5.71 0.00; Si 1.95 7.00 0.00; Si -2.04 9.82 0.00; Si 5.94 4.17 0.00; Si 9.94 1.35 0.00"}, "layers": [{"copies": 1, "per_nm²": 0.7, "each_further_copy_eV": {"rev-vdW-DF2": -1.7, "r²SCAN+rVV10": -1.8, "optB88-vdW": -1.71, "RPBE": -1.32, "range": "0.48 eV, 29% of their mean size (0.10 eV without RPBE)", "signs": "agree"}, "in_rev-vdW-DF2": {"copies_by_their_bonds": {"Br to 1 Mo and 1 Si": 1}, "bonds_to_the_slab_Å": {"Br–Mo": "2.79", "Br–Si": "2.46"}, "mean_bader_charge_e": -0.53, "work_function_eV": 4.84, "largest_move_of_a_slab_atom_Å": 0.08, "the_last_copy's_wavenumbers_cm-1": "54 63 143", "structure_Å": "Br -0.81 9.00 1.98"}}, {"copies": 4, "per_nm²": 3.0, "each_further_copy_eV": {"rev-vdW-DF2": -1.73, "r²SCAN+rVV10": -1.85, "optB88-vdW": -1.74, "RPBE": -1.34, "range": "0.51 eV, 31% of their mean size (0.12 eV without RPBE)", "signs": "agree"}, "mean_of_all_copies_eV": {"rev-vdW-DF2": -1.72, "r²SCAN+rVV10": -1.84, "optB88-vdW": -1.73, "RPBE": -1.34}, "in_rev-vdW-DF2": {"copies_by_their_bonds": {"Br to 1 Mo and 1 Si": 4}, "bonds_to_the_slab_Å": {"Br–Mo": "2.79", "Br–Si": "2.43"}, "to_the_nearest_other_copy_Å": "4.89", "mean_bader_charge_e": -0.53, "work_function_eV": 5.08, "largest_move_of_a_slab_atom_Å": 0.09, "the_last_copy's_wavenumbers_cm-1": "53 68 148", "structure_Å": "Br -3.22 10.65 1.98; Br 8.76 2.17 1.98; Br 0.78 7.82 1.98; Br 4.77 5.00 1.98"}}, {"copies": 6, "per_nm²": 4.4, "each_further_copy_eV": {"rev-vdW-DF2": -1.74, "r²SCAN+rVV10": -1.88, "optB88-vdW": -1.76, "RPBE": -1.25, "range": "0.63 eV, 38% of their mean size (0.14 eV without RPBE)", "signs": "agree"}, "mean_of_all_copies_eV": {"rev-vdW-DF2": -1.73, "r²SCAN+rVV10": -1.85, "optB88-vdW": -1.74, "RPBE": -1.31}, "in_rev-vdW-DF2": {"copies_by_their_bonds": {"Br to 1 Mo and 1 Si": 6}, "bonds_to_the_slab_Å": {"Br–Mo": "2.74 to 2.81", "Br–Si": "2.42 to 2.45"}, "to_the_nearest_other_copy_Å": "3.99 to 4.35", "mean_bader_charge_e": -0.51, "work_function_eV": 5.08, "largest_move_of_a_slab_atom_Å": 0.14, "the_last_copy's_wavenumbers_cm-1": "57 71 148", "structure_Å": "Br 7.12 3.38 1.97; Br 11.14 0.50 1.95; Br 3.09 6.14 1.97; Br -0.89 8.90 1.95; Br -0.75 4.91 1.93; Br 7.28 7.72 1.93"}}, {"copies": 8, "per_nm²": 5.9, "each_further_copy_eV": {"rev-vdW-DF2": -1.8, "r²SCAN+rVV10": -1.95, "optB88-vdW": -1.82, "RPBE": -1.31, "range": "0.64 eV, 37% of their mean size (0.15 eV without RPBE)", "signs": "agree"}, "mean_of_all_copies_eV": {"rev-vdW-DF2": -1.75, "r²SCAN+rVV10": -1.88, "optB88-vdW": -1.76, "RPBE": -1.31}, "in_rev-vdW-DF2": {"copies_by_their_bonds": {"Br to 1 Mo and 1 Si": 8}, "bonds_to_the_slab_Å": {"Br–Mo": "2.76 to 2.77", "Br–Si": "2.44"}, "to_the_nearest_other_copy_Å": "4.03", "mean_bader_charge_e": -0.51, "work_function_eV": 5.07, "largest_move_of_a_slab_atom_Å": 0.12, "the_last_copy's_wavenumbers_cm-1": "57 73 150", "structure_Å": "Br 3.25 2.09 1.94; Br 7.10 3.29 1.94; Br -0.89 8.94 1.94; Br 7.25 7.74 1.94; Br 3.25 10.56 1.94; Br 11.09 0.47 1.94; Br 3.10 6.12 1.94; Br -0.74 4.92 1.94"}}, {"copies": 10, "per_nm²": 7.4, "each_further_copy_eV": {"rev-vdW-DF2": -1.22, "r²SCAN+rVV10": -1.36, "optB88-vdW": -1.26, "RPBE": -0.62, "range": "0.74 eV, 66% of their mean size (0.14 eV without RPBE)", "signs": "agree"}, "mean_of_all_copies_eV": {"rev-vdW-DF2": -1.64, "r²SCAN+rVV10": -1.77, "optB88-vdW": -1.66, "RPBE": -1.17}, "in_rev-vdW-DF2": {"copies_by_their_bonds": {"Br to 1 Mo and 1 Si": 6, "Br to 1 Mo": 2, "Br to 1 Si": 2}, "bonds_to_the_slab_Å": {"Br–Mo": "2.52 to 2.83", "Br–Si": "2.29 to 2.40"}, "to_the_nearest_other_copy_Å": "3.38 to 3.80", "mean_bader_charge_e": -0.51, "work_function_eV": 5.41, "largest_move_of_a_slab_atom_Å": 0.28, "the_last_copy_is_bonded": "Br to 1 Mo", "the_last_copy's_wavenumbers_cm-1": "70 90 176", "structure_Å": "Br -0.17 8.28 2.07; Br 4.97 9.46 1.92; Br 4.87 0.83 1.90; Br 8.69 2.09 1.90; Br -0.77 4.84 1.82; Br 3.04 6.19 1.90; Br 6.13 4.48 2.44; Br 1.84 2.64 2.45; Br -3.25 10.65 1.85; Br 8.29 7.31 2.06"}}, {"copies": 12, "per_nm²": 8.9, "each_further_copy_eV": {"rev-vdW-DF2": -0.67, "r²SCAN+rVV10": -0.74, "optB88-vdW": -0.67, "RPBE": 0.09, "range": "0.83 eV, 153% of their mean size (0.07 eV without RPBE)", "signs": "differ, but only by RPBE's"}, "mean_of_all_copies_eV": {"rev-vdW-DF2": -1.48, "r²SCAN+rVV10": -1.6, "optB88-vdW": -1.5, "RPBE": -0.96}, "in_rev-vdW-DF2": {"copies_by_their_bonds": {"Br to 1 Mo and 1 Si": 4, "Br to 1 Mo": 4, "Br to 1 Si": 4}, "bonds_to_the_slab_Å": {"Br–Mo": "2.51 to 2.75", "Br–Si": "2.28 to 2.33"}, "to_the_nearest_other_copy_Å": "3.32 to 3.39", "mean_bader_charge_e": -0.49, "work_function_eV": 5.5, "largest_move_of_a_slab_atom_Å": 0.24, "the_last_copy_is_bonded": "Br to 1 Mo and 1 Si", "the_last_copy's_wavenumbers_cm-1": "93 98 180", "structure_Å": "Br 0.86 12.15 1.79; Br -4.18 10.51 2.00; Br 2.18 7.81 2.34; Br 8.84 6.50 1.79; Br 1.81 2.07 2.34; Br 0.19 5.02 2.00; Br 5.80 7.72 2.34; Br 7.13 3.38 1.79; Br 10.17 2.16 2.34; Br 3.81 4.86 2.00; Br 8.17 -0.63 2.00; Br -0.86 9.03 1.79"}}, {"copies": 13, "per_nm²": 9.6, "mean_of_all_copies_eV": {"rev-vdW-DF2": -1.32, "r²SCAN+rVV10": -1.44, "optB88-vdW": -1.33, "RPBE": -0.79}, "in_rev-vdW-DF2": {"copies_by_their_bonds": {"Br to 1 Mo and 1 Si": 7, "Br to 1 Si": 4, "Br to 2 Mo and 1 Si": 1, "Br to 1 Mo": 1}, "bonds_to_the_slab_Å": {"Br–Mo": "2.53 to 2.78", "Br–Si": "2.28 to 2.74"}, "to_the_nearest_other_copy_Å": "3.08 to 3.40", "mean_bader_charge_e": -0.5, "work_function_eV": 5.39, "largest_move_of_a_slab_atom_Å": 1.33, "the_last_copy_is_bonded": "Br to 1 Mo", "the_last_copy's_wavenumbers_cm-1": "70 109 170", "structure_Å": "Br 5.15 7.42 0.74; Br 6.89 8.86 3.18; Br 8.29 2.47 1.90; Br 5.04 0.92 1.81; Br 11.27 0.81 1.79; Br 0.44 8.11 1.83; Br 2.80 5.75 1.82; Br -1.88 10.27 2.42; Br 5.91 4.60 2.46; Br 8.90 6.57 1.83; Br -0.38 4.54 1.90; Br 2.17 2.50 2.46; Br 4.02 10.33 1.97"}}, {"copies": 14, "per_nm²": 10.3, "mean_of_all_copies_eV": {"rev-vdW-DF2": -1.23, "r²SCAN+rVV10": -1.35, "optB88-vdW": -1.24, "RPBE": -0.67}, "in_rev-vdW-DF2": {"copies_by_their_bonds": {"Br to 1 Mo and 1 Si": 4, "Br to 2 Mo and 1 Si": 4, "Br to 1 Si": 4, "Br to 1 Mo": 2}, "bonds_to_the_slab_Å": {"Br–Mo": "2.49 to 2.96", "Br–Si": "2.29 to 2.42"}, "to_the_nearest_other_copy_Å": "3.14 to 3.30", "mean_bader_charge_e": -0.51, "work_function_eV": 5.06, "largest_move_of_a_slab_atom_Å": 1.42, "the_last_copy_is_bonded": "Br to 1 Mo and 1 Si", "the_last_copy's_wavenumbers_cm-1": "100 103 154", "structure_Å": "Br 6.91 7.02 1.81; Br 4.15 1.89 1.94; Br -2.03 8.25 1.57; Br 7.06 3.64 1.89; Br 10.00 1.82 2.46; Br 3.50 8.40 2.72; Br 0.92 6.67 1.35; Br 7.07 0.39 1.35; Br 0.49 9.95 2.72; Br 9.97 5.24 2.46; Br 6.02 10.11 1.57; Br 0.92 3.42 1.89; Br 3.84 5.17 1.94; Br 9.07 11.34 1.81"}}, {"copies": 15, "per_nm²": 11.1, "mean_of_all_copies_eV": {"rev-vdW-DF2": -1.05, "r²SCAN+rVV10": -1.14, "optB88-vdW": -1.04, "RPBE": -0.46}, "in_rev-vdW-DF2": {"copies_by_their_bonds": {"Br to 1 Si": 5, "Br to 1 Mo and 1 Si": 5, "Br to 2 Mo and 1 Si": 3, "Br to 1 Mo": 1, "Br to 3 Mo and 1 Si": 1}, "bonds_to_the_slab_Å": {"Br–Mo": "2.48 to 2.99", "Br–Si": "2.30 to 2.81"}, "to_the_nearest_other_copy_Å": "3.01 to 3.33", "mean_bader_charge_e": -0.47, "work_function_eV": 5.25, "largest_move_of_a_slab_atom_Å": 1.28, "the_last_copy_is_bonded": "Br to 1 Mo and 1 Si", "the_last_copy's_wavenumbers_cm-1": "100 138 156", "structure_Å": "Br 9.63 5.05 2.45; Br 3.39 5.03 1.94; Br 0.56 -0.09 2.00; Br 3.40 1.68 1.88; Br 0.26 6.44 1.52; Br 8.76 2.15 1.78; Br 5.44 10.48 1.55; Br 6.08 3.48 3.18; Br 6.83 5.42 0.67; Br 2.63 8.26 2.24; Br 8.97 8.03 1.92; Br -0.32 9.72 1.22; Br 6.15 0.08 2.54; Br 5.78 7.57 2.49; Br 12.42 3.25 1.68"}}, {"copies": 16, "per_nm²": 11.8, "mean_of_all_copies_eV": {"rev-vdW-DF2": -0.88, "r²SCAN+rVV10": -0.94, "optB88-vdW": -0.86, "RPBE": -0.27}, "in_rev-vdW-DF2": {"copies_by_their_bonds": {"Br to 1 Si": 5, "Br to 1 Mo": 4, "Br to 1 Mo and 1 Si": 4, "Br to 3 Mo and 1 Si": 3}, "bonds_to_the_slab_Å": {"Br–Mo": "2.46 to 3.01", "Br–Si": "2.33 to 2.85"}, "to_the_nearest_other_copy_Å": "2.94 to 3.14", "mean_bader_charge_e": -0.38, "work_function_eV": 5.38, "largest_move_of_a_slab_atom_Å": 0.28, "the_last_copy_is_bonded": "Br to 1 Si", "the_last_copy's_wavenumbers_cm-1": "90 139 149", "structure_Å": "Br 9.83 5.07 2.54; Br 5.52 8.16 2.53; Br 8.48 7.73 1.92; Br 3.72 5.46 1.88; Br 7.89 2.50 1.87; Br 4.79 2.52 2.07; Br 2.89 8.60 0.97; Br -0.79 2.72 1.04; Br 8.16 10.87 1.93; Br -0.43 8.47 1.94; Br 5.08 11.10 1.87; Br 0.78 5.63 1.89; Br 3.12 0.16 0.84; Br 1.77 2.59 2.58; Br 1.88 10.96 2.55; Br 6.61 5.12 2.30"}}], "denser_layers": "With 17 copies PET-MAD's relaxations left no such layer: two copies came within bonding distance (26 starts); a copy rose out of contact with the slab (4 starts); one of the slab's atoms left its site (2 starts). DFT didn't try that count. So the last row is where the search ended, and a real layer may saturate before or after it.", "unevenness": "In rev-vdW-DF2 these counts lie above patches of a thinner and a denser layer: 13 (0.32 eV a cell). Either the copies gather into islands, or the denser layer rebuilds the face, or the cell or the search missed a lower arrangement.", "lower_structures": ["In rev-vdW-DF2, with 15 in the cell, a start in which one of the slab's atoms left its site ended 2.73 eV a cell lower, so that layer is at best metastable.", "In rev-vdW-DF2, with 16 in the cell, a start in which one of the slab's atoms left its site ended 1.39 eV a cell lower, so that layer is at best metastable."], "whether_the_methods_agree_on_further_copies": {"margin_eV": 0.05, "on_each_member's_sign": {"agree": 5, "disagree": 1}, "on_each_pair's_order": {"agree": 10, "disagree": 1, "too_close_to_tell": 4}}, "doubts": ["Some of these results are doubtful; see the notes after them."], "notes_on_the_results": {"doubts": ["With 13, 14, 15 in the cell, atoms of the slab move by up to 1.4 Å, which the listed structures don't show. So those energies include a lifting of atoms or a rebuilding of the face, which wasn't searched for itself. They can lie several eV a cell above the lowest, so no further copy's energy is listed between such a row and the next."]}, "run_times": ["a search for a fragment's layers with the learned potential PET-MAD (92 atoms): 2,892 s on 16 vCPUs (AMD EPYC).", "anneals by molecular dynamics, and relaxations with a learned potential, and not DFT, 10 runs (73 to 88 atoms): 77 to 110 s each on one shared H100.", "relaxations with a learned potential, and not DFT, 10 runs (73 to 88 atoms): 1 to 3 s each on one shared H100.", "rev-vdW-DF2 relaxation of a slab in our DFT code, 42 runs (72 to 88 atoms): 31 to 422 s each on 16 vCPUs (AMD EPYC).", "rev-vdW-DF2 single point on a slab in our DFT code, with a search for lower electronic states, 12 runs (72 to 88 atoms): 19 to 643 s each on 16 vCPUs (AMD EPYC).", "r²SCAN+rVV10 single point on a slab in our DFT code, with a search for lower electronic states, 11 runs (72 to 88 atoms): 95 to 217 s each on 16 vCPUs (AMD EPYC).", "optB88-vdW single point on a slab in our DFT code, with a search for lower electronic states, 11 runs (72 to 88 atoms): 30 to 79 s each on 16 vCPUs (AMD EPYC).", "RPBE single point on a slab in our DFT code, with a search for lower electronic states, 11 runs (72 to 88 atoms): 39 to 67 s each on 16 vCPUs (AMD EPYC).", "rev-vdW-DF2 force constants of an adsorbate by finite differences in our DFT code, 10 runs (73 to 88 atoms): 107 to 148 s each on 16 vCPUs (AMD EPYC)."]}